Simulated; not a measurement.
{"formula": "C6H12MnN8O4", "space_group": "P-1", "property": "lattice thermal conductivity", "of": {"temperature_K": 600}, "method": {"name": "the phonons' Boltzmann equation with three-phonon, four-phonon and isotope scattering but none by spins, and wave-like tunnelling between branches, on forces from r²SCAN+rVV10", "program": "The DFT code, phono3py 4.13 and FourPhonon 1.3, with our own scripts for the force constants", "known_error": "In our tests near 300 K, some in PBEsol, crystals that were too anharmonic for this method or had imaginary modes came out at 0.3 to 4 times the measured value."}, "notes": ["The forces are those of the antiferromagnetic state that was calculated, at 0 K. Heat that the spins carry is left out, and so is their scattering of phonons. That scattering would lower the lattice's part, above all where the spins are disordered. In our test at 300 K, MnF₂, MnO and MnTe, and NiO and Fe₂O₃ with a U, came out at 0.7 to 1.4 times their measured conductivities, but Cr₂O₃ at 3.4 times.", "An element's sites are numbered in the order in which the structure lists them.", "Wavevectors q are in the reciprocal axes of the conventional cell.", "The remaining notes are on the crystal's structure and ground state.", "r²SCAN makes azides too stable beside N₂. So an azide can seem stable though the real one would release energy by giving off N₂.", "Without a U, the gap in r²SCAN+rVV10 of a compound with moments on an open d shell can be several times too narrow.", "r²SCAN+rVV10 can choose the wrong magnetic order, or give one to a crystal that really has none."], "caution": "Some of these results are doubtful; see the notes after them.", "structure": {"cell": {"a": 5.418, "b": 8.188, "c": 7.5, "alpha": 62.84, "beta": 88.95, "gamma": 87.11}, "sites": [["Mn", "1a", 0, 0, 0], ["C", "2i", 0.1612, 0.5067, 0.3516], ["C", "2i", 0.212, 0.3966, 0.5508], ["C", "2i", 0.3227, 0.5142, 0.1875], ["O", "2i", 0.1075, 0.2774, 0.8844], ["O", "2i", 0.2807, 0.9152, 0.2263], ["N", "2i", 0.0543, 0.388, 0.697], ["N", "2i", 0.1647, 0.7962, 0.6227], ["N", "2i", 0.2099, 0.8784, 0.7086], ["N", "2i", 0.2562, 0.9608, 0.7983], ["H", "2i", 0.3828, 0.6537, 0.0966], ["H", "2i", 0.2322, 0.8823, 0.3655], ["H", "2i", 0.2205, 0.4749, 0.0896], ["H", "2i", 0.3778, 0.3088, 0.602], ["H", "2i", 0.4413, -0.0262, 0.2049], ["H", "2i", 0.4841, 0.421, 0.2489]], "relaxed_in": "r²SCAN+rVV10", "starting_structure": "a measured one from the Crystallography Open Database"}, "values": {"conductivity_W_per_m_K": null}, "ground_state": {"method": "r²SCAN+rVV10", "program": "dft", "energy_above_hull_meV_per_atom": 356, "magnetic_order": "antiferromagnetic"}, "notes_on_the_results": {"notes": ["The conductivity isn't settled, since the calculation gives its phonons a mean width of 47.7% of their frequencies, counting none as over 100%, which is too wide for the method, whose limit is 8%. That width may be the method's error, since the crystal has stiff bonds, with phonons up to 3309 cm⁻¹, and where such bonds swing, as in a molecular ion, this method can overstate four-phonon scattering. Without four-phonon scattering, whose calculated rates are unsure once they are so high, the mean width would be 4.4%. The fitted force constants give no imaginary phonon.", "Much of the heat would pass by tunnelling between modes, which this method overestimates in a crystal of weakly bound layers, chains or molecules. The solution itself came to 2.48 W/(m K), as a mean over directions. That and the figures below may be far off, and count as no values. In our tests, crystals that were too anharmonic mostly came out at 0.4 to 0.9 times their measured conductivities, but CuI at 4 times. The force constants were fitted to the forces in 70 randomly displaced supercells, with Born charges found by perturbation theory with PBEsol+U, on the crystal as relaxed in that, with a U of 3.9 eV on Mn.", "By direction, the solution came to 2.33 W/(m K) along a, 2.55 along b and 2.81 along c, and its principal values are 2.06, 2.26 and 3.10. The lowest lies 32° from a. The lowest isn't settled, since much of it is tunnelling between modes, which this method overestimates across weakly bound layers or chains. The middle principal value, 2.26, may be too high, since 95% of it is tunnelling between modes, which this method overestimates across weakly bound chains or molecules.", "The heat capacity is 2.86 MJ/(m³ K). In displacements as large as classical thermal motion's, the cubic forces are 22% of the harmonic ones. The strongest bonds set that figure, which says little of a loosely held atom. Over all the modes, most of which carry little heat, the phonons' widths are on average 47.7% of their frequencies, and would be 4.4% without four-phonon scattering. Four-phonon collisions make 69% of the scattering of those that carry the heat.", "Half of the heat is carried by phonons below 39 cm⁻¹, and nine tenths below 164, in a spectrum that reaches 3309 and whose widest gap runs from 2197 to 3016. Half is carried by free paths of over 2.0 nm, in modes that hold 0.45% of the heat capacity. Half is carried by phonons that are faster than 2.1 km/s, and half by those that live longer than 0.75 ps. These medians follow whichever modes still carry the heat, so more scattering can raise them.", "By frequency, in steps of 50 cm⁻¹ from zero, the shares of the heat are 66, 19, 4, 2, 1, 1, 1 and 2%, with 3% above 400. By branch, counted from the lowest at each wavevector, the first 6 carry 29, 26, 24, 2, 3 and 1%, and the other 87 together 15%.", "These are the 8 modes with the largest shares of the heat on this mesh of 175 wavevectors, each with its number of equivalent wavevectors, its frequency, speed and lifetime, and their joint share: branch 3 at q = (1/7, 0, 0), ×2, 36 cm⁻¹, 4.0 km/s, 1.4 ps, 6.2%; branch 3 at q = (0, 1/5, 0), ×2, 39 cm⁻¹, 4.1 km/s, 1.2 ps, 5.6%; branch 2 at q = (0, 1/5, 0), ×2, 22 cm⁻¹, 3.3 km/s, 1.2 ps, 3.4%; branch 1 at q = (1/7, 0, 0), ×2, 17 cm⁻¹, 1.9 km/s, 2.9 ps, 2.8%; branch 1 at q = (0, 1/5, 1/5), ×2, 17 cm⁻¹, 2.3 km/s, 1.8 ps, 2.7%; branch 3 at q = (1/7, 1/5, 0), ×2, 52 cm⁻¹, 3.6 km/s, 0.73 ps, 2.3%; branch 2 at q = (1/7, 1/5, 0), ×2, 34 cm⁻¹, 3.0 km/s, 1.0 ps, 2.2%; branch 1 at q = (0, 0, 1/5), ×2, 19 cm⁻¹, 1.9 km/s, 2.1 ps, 2.1%. The modes nearest Γ also stand for the longer waves that the mesh misses, so their shares, and those of the lowest frequencies, depend on the mesh. The four-phonon rates are sampled at random, so the lifetime and share of a mode that is scattered mostly that way can be far off.", "It would be 18% higher without four-phonon scattering, the same with one isotope of each element, and the same by relaxation times. Tunnelling between modes gives 96% of it, or 2.4 W/(m K), which is left out of the shares of the heat above. In grains of 100 nm, whose walls scatter every phonon, it is 2.47 W/(m K), or 100% as much. That includes 2.4 W/(m K) of tunnelling, which was calculated again with the walls' scattering added to the modes' widths. Of the heat in those grains, tunnelling aside, half is carried below 39 cm⁻¹ and nine tenths below 177, and the lowest three branches carry 78%. Tunnelling isn't calculated again for the mean values without four-phonon scattering and with one isotope of each element, but is held at 2.4 W/(m K).", "By the fitted force constants, the lowest optical mode at Γ is 79 cm⁻¹, with 57% of its kinetic energy on N (25% on N2 and 19% on N4) and 33% on O (30% on O2); and the lowest mode of the waves that double the cell, at q = (0, 1/2, 1/2), is 33 cm⁻¹, with 25% of its kinetic energy on O (13% on O2 and 12% on O1), 25% on C, 23% on Mn and 23% on N (10% on N1). Under 40 cm⁻¹ the fit can be off by tens of cm⁻¹, and can hide a weak instability. A mode can be low because its atoms are heavy, so these shares needn't show which atom is held most loosely.", "At 600 K its phonons are strongly damped. Heat then also shifts their frequencies, which is left out, and can change the value by a third or more. The widths and the four-phonon share may be too high, and the conductivity too low, since the crystal has stiff bonds, with phonons up to 3309 cm⁻¹, and where such bonds swing, as in a molecular ion, this method can overstate four-phonon scattering. Hydrogen's zero-point motion is large, and its effect on the force constants is left out. In our test, r²SCAN gave LiH 1.5 times its measured conductivity, and NaH 3 times a pressed pellet's.", "In its harmonic spectrum, by frozen waves, a mode at Γ or on the zone's boundary is too soft, beside the calculation's noise, to be sure of its frequency or that it's real.", "The remaining notes are on the crystal's structure and ground state.", "The crystal's relaxation moved far from the starting structure.", "Its volume ends 5% smaller than in the measured structure from which it began. The calculation leaves out thermal and zero-point expansion."]}, "run_times": {"this_property": ["Drawing of randomly displaced supercells: 22 s on 4 vCPUs (AMD EPYC).", "r²SCAN+rVV10 single point, 74 runs (spin-polarised): from 23 s (186 atoms, 3 k-points) to 2.7 min (310 atoms, 2×2×2 k-mesh) on 16 vCPUs (AMD EPYC), summing to 74 min.", "PBEsol+U single point (62 atoms, 18 k-points, spin-polarised): 13 s on 16 vCPUs (AMD EPYC).", "PBEsol+U relaxation, 2 runs (62 atoms, spin-polarised): 56 s (18 k-points, 14 steps) and 59 s (80 k-points, 2 steps) on 16 vCPUs (AMD EPYC).", "PBEsol+U single point with band energies, 3 runs (62 atoms, 80 k-points, spin-polarised): from 34 s (bands at 30 k-points) to 68 s (bands at 72 k-points) on 16 vCPUs (AMD EPYC), summing to 2.8 min.", "PBEsol+U DFPT permittivity and Born charges with their ground state (62 atoms, 24 k-points, further k-points of its own for the field's response, spin-polarised): 2.0 min on 16 vCPUs (AMD EPYC).", "phono3py and FourPhonon, phonon Boltzmann transport with three-phonon scattering and randomly sampled four-phonon processes, after a fit of force constants to given forces (31 atoms, 175 three-phonon q-points): 30 min on 32 vCPUs (AMD EPYC).", "Together these used 38 vCPU-hours."]}}